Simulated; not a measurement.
{"series": "direct exchange between the top two layers, as the dopant changes (crystal: Si; face: (001)-2×1; cover: H; strain: strained by +3.0% in its plane)", "what_changes": "the dopant", "about": "These values are gathered from the members' own records, and the series may have further members that aren't given here. A pair of members is compared in the methods that have both. The methods disagree on it if two put it in opposite orders, each by more than any stated margin, and it's otherwise too close to tell if one is within that margin. Signs are counted likewise. A percentage is null where the mean size is within the margin. Agreement between methods doesn't show that they're right.", "quantities": [{"quantity": "the barrier from the lowest earlier minimum on the surface to the saddle, in eV", "methods_and_checks": [{"for": ["C", "Ge"], "about": "Plane-wave PAW DFT on slabs in the DFT code, with no zero-point terms. A learned potential proposed the structures, r²SCAN+rVV10 converged them, and any other method is a single point on those. This sort of step hasn't been checked against measurements. Where 17 of our saddles' energies from the gas were set against experiments, mostly for small molecules on silicon and metals, r²SCAN+rVV10 was off by 0.38 eV on average (70% of their mean size), and too low in 16. On the same structures the error was 0.30 eV (55%) in rev-vdW-DF2, 0.28 eV (51%) in RPBE. RPBE has no dispersion term, so can put a state that dispersion binds, as it does a large adsorbed molecule, far too high. The methods' agreement is therefore also counted without it. A value “on a cluster” is a hybrid's on the slab, corrected to the named method on a cluster that is cut from it, and so isn't independent of that hybrid's."}, {"for": ["Sn"], "about": "Plane-wave PAW DFT on slabs in the DFT code, with no zero-point terms. A learned potential proposed the structures, r²SCAN+rVV10 converged them, and any other method is a single point on those. This sort of step hasn't been checked against measurements. Where 17 of our saddles' energies from the gas were set against experiments, mostly for small molecules on silicon and metals, r²SCAN+rVV10 was off by 0.38 eV on average (70% of their mean size), and too low in 16. On the same structures the error was 0.30 eV (55%) in rev-vdW-DF2, 0.28 eV (51%) in RPBE. RPBE has no dispersion term, so can put a state that dispersion binds, as it does a large adsorbed molecule, far too high. The methods' agreement is therefore also counted without it."}], "members": [{"member": "C", "note": "Its own record lists a doubt.", "r²SCAN+rVV10": 2.57, "HSE06-D3(BJ)": 2.64, "rev-vdW-DF2": 2.61, "RPBE": 2.64}, {"member": "Ge", "r²SCAN+rVV10": 3.64, "HSE06-D3(BJ)": 3.65, "rev-vdW-DF2": 3.24, "RPBE": 3.34, "ωB97M-V on a cluster": 4.0}, {"member": "Sn", "r²SCAN+rVV10": 3.23, "HSE06-D3(BJ)": 3.24, "rev-vdW-DF2": 2.86, "RPBE": 2.92}], "agreement": {"margin": 0.03, "all methods but RPBE and ωB97M-V on a cluster": {"on_each_member's_sign": {"agree": 3, "disagree": 0}, "on_each_pair's_order": {"agree": 3, "disagree": 0}}, "all methods": {"on_each_member's_sign": {"agree": 3, "disagree": 0}, "on_each_pair's_order": {"agree": 3, "disagree": 0}}, "HSE06-D3(BJ) against r²SCAN+rVV10": {"on_each_member's_sign": {"agree": 3, "disagree": 0}, "on_each_pair's_order": {"agree": 3, "disagree": 0}, "mean_difference": 0.03, "mean_absolute_difference_as_percent_of_the_mean_size": 1.0, "mean_absolute_difference_in_changes_between_members_as_percent_of_their_mean_size": 5.6}, "rev-vdW-DF2 against r²SCAN+rVV10": {"on_each_member's_sign": {"agree": 3, "disagree": 0}, "on_each_pair's_order": {"agree": 3, "disagree": 0}, "mean_difference": -0.243, "mean_absolute_difference_as_percent_of_the_mean_size": 8.6, "mean_absolute_difference_in_changes_between_members_as_percent_of_their_mean_size": 41.1}, "RPBE against r²SCAN+rVV10": {"on_each_member's_sign": {"agree": 3, "disagree": 0}, "on_each_pair's_order": {"agree": 3, "disagree": 0}, "mean_difference": -0.18, "mean_absolute_difference_as_percent_of_the_mean_size": 7.2, "mean_absolute_difference_in_changes_between_members_as_percent_of_their_mean_size": 35.5}}}, {"quantity": "the largest rise on the whole way from the reactants to the products, any desorption included, in eV", "methods_and_checks": [{"for": ["C", "Ge"], "about": "Plane-wave PAW DFT on slabs in the DFT code, with no zero-point terms. A learned potential proposed the structures, r²SCAN+rVV10 converged them, and any other method is a single point on those. This sort of step hasn't been checked against measurements. Where 17 of our saddles' energies from the gas were set against experiments, mostly for small molecules on silicon and metals, r²SCAN+rVV10 was off by 0.38 eV on average (70% of their mean size), and too low in 16. On the same structures the error was 0.30 eV (55%) in rev-vdW-DF2, 0.28 eV (51%) in RPBE. RPBE has no dispersion term, so can put a state that dispersion binds, as it does a large adsorbed molecule, far too high. The methods' agreement is therefore also counted without it. A value “on a cluster” is a hybrid's on the slab, corrected to the named method on a cluster that is cut from it, and so isn't independent of that hybrid's."}, {"for": ["Sn"], "about": "Plane-wave PAW DFT on slabs in the DFT code, with no zero-point terms. A learned potential proposed the structures, r²SCAN+rVV10 converged them, and any other method is a single point on those. This sort of step hasn't been checked against measurements. Where 17 of our saddles' energies from the gas were set against experiments, mostly for small molecules on silicon and metals, r²SCAN+rVV10 was off by 0.38 eV on average (70% of their mean size), and too low in 16. On the same structures the error was 0.30 eV (55%) in rev-vdW-DF2, 0.28 eV (51%) in RPBE. RPBE has no dispersion term, so can put a state that dispersion binds, as it does a large adsorbed molecule, far too high. The methods' agreement is therefore also counted without it."}], "members": [{"member": "C", "note": "Its own record lists a doubt.", "r²SCAN+rVV10": 2.57, "HSE06-D3(BJ)": 2.64, "rev-vdW-DF2": 2.61, "RPBE": 2.64}, {"member": "Ge", "r²SCAN+rVV10": 3.64, "HSE06-D3(BJ)": 3.65, "rev-vdW-DF2": 3.24, "RPBE": 3.34, "ωB97M-V on a cluster": 4.0}, {"member": "Sn", "r²SCAN+rVV10": 3.23, "HSE06-D3(BJ)": 3.24, "rev-vdW-DF2": 2.86, "RPBE": 2.92}], "agreement": {"margin": 0.03, "all methods but RPBE and ωB97M-V on a cluster": {"on_each_member's_sign": {"agree": 3, "disagree": 0}, "on_each_pair's_order": {"agree": 3, "disagree": 0}}, "all methods": {"on_each_member's_sign": {"agree": 3, "disagree": 0}, "on_each_pair's_order": {"agree": 3, "disagree": 0}}, "HSE06-D3(BJ) against r²SCAN+rVV10": {"on_each_member's_sign": {"agree": 3, "disagree": 0}, "on_each_pair's_order": {"agree": 3, "disagree": 0}, "mean_difference": 0.03, "mean_absolute_difference_as_percent_of_the_mean_size": 1.0, "mean_absolute_difference_in_changes_between_members_as_percent_of_their_mean_size": 5.6}, "rev-vdW-DF2 against r²SCAN+rVV10": {"on_each_member's_sign": {"agree": 3, "disagree": 0}, "on_each_pair's_order": {"agree": 3, "disagree": 0}, "mean_difference": -0.243, "mean_absolute_difference_as_percent_of_the_mean_size": 8.6, "mean_absolute_difference_in_changes_between_members_as_percent_of_their_mean_size": 41.1}, "RPBE against r²SCAN+rVV10": {"on_each_member's_sign": {"agree": 3, "disagree": 0}, "on_each_pair's_order": {"agree": 3, "disagree": 0}, "mean_difference": -0.18, "mean_absolute_difference_as_percent_of_the_mean_size": 7.2, "mean_absolute_difference_in_changes_between_members_as_percent_of_their_mean_size": 35.5}}}, {"quantity": "the reaction energy, in eV", "methods_and_checks": [{"for": ["C", "Ge"], "about": "Plane-wave PAW DFT on slabs in the DFT code, with no zero-point terms. A learned potential proposed the structures, r²SCAN+rVV10 converged them, and any other method is a single point on those. This sort of step hasn't been checked against measurements. Where 17 of our saddles' energies from the gas were set against experiments, mostly for small molecules on silicon and metals, r²SCAN+rVV10 was off by 0.38 eV on average (70% of their mean size), and too low in 16. On the same structures the error was 0.30 eV (55%) in rev-vdW-DF2, 0.28 eV (51%) in RPBE. RPBE has no dispersion term, so can put a state that dispersion binds, as it does a large adsorbed molecule, far too high. The methods' agreement is therefore also counted without it. A value “on a cluster” is a hybrid's on the slab, corrected to the named method on a cluster that is cut from it, and so isn't independent of that hybrid's."}, {"for": ["Sn"], "about": "Plane-wave PAW DFT on slabs in the DFT code, with no zero-point terms. A learned potential proposed the structures, r²SCAN+rVV10 converged them, and any other method is a single point on those. This sort of step hasn't been checked against measurements. Where 17 of our saddles' energies from the gas were set against experiments, mostly for small molecules on silicon and metals, r²SCAN+rVV10 was off by 0.38 eV on average (70% of their mean size), and too low in 16. On the same structures the error was 0.30 eV (55%) in rev-vdW-DF2, 0.28 eV (51%) in RPBE. RPBE has no dispersion term, so can put a state that dispersion binds, as it does a large adsorbed molecule, far too high. The methods' agreement is therefore also counted without it."}], "members": [{"member": "C", "note": "Its own record lists a doubt.", "r²SCAN+rVV10": -0.67, "HSE06-D3(BJ)": -0.72, "rev-vdW-DF2": -0.59, "RPBE": -0.67, "ωB97M-V on a cluster": -0.6}, {"member": "Ge", "r²SCAN+rVV10": 0.13, "HSE06-D3(BJ)": 0.12, "rev-vdW-DF2": 0.12, "RPBE": 0.11, "ωB97M-V on a cluster": 0.16}, {"member": "Sn", "r²SCAN+rVV10": 0.16, "HSE06-D3(BJ)": 0.17, "rev-vdW-DF2": 0.14, "RPBE": 0.11}], "agreement": {"margin": 0.03, "all methods but RPBE and ωB97M-V on a cluster": {"on_each_member's_sign": {"agree": 3, "disagree": 0}, "on_each_pair's_order": {"agree": 2, "disagree": 0, "too_close_to_tell": 1}}, "all methods": {"on_each_member's_sign": {"agree": 3, "disagree": 0}, "on_each_pair's_order": {"agree": 2, "disagree": 0, "too_close_to_tell": 1}}, "HSE06-D3(BJ) against r²SCAN+rVV10": {"on_each_member's_sign": {"agree": 3, "disagree": 0}, "on_each_pair's_order": {"agree": 2, "disagree": 0, "too_close_to_tell": 1}, "mean_difference": -0.0167, "mean_absolute_difference_as_percent_of_the_mean_size": 7.3, "mean_absolute_difference_in_changes_between_members_as_percent_of_their_mean_size": 7.2}, "rev-vdW-DF2 against r²SCAN+rVV10": {"on_each_member's_sign": {"agree": 3, "disagree": 0}, "on_each_pair's_order": {"agree": 2, "disagree": 0, "too_close_to_tell": 1}, "mean_difference": 0.0167, "mean_absolute_difference_as_percent_of_the_mean_size": 11.5, "mean_absolute_difference_in_changes_between_members_as_percent_of_their_mean_size": 12.0}, "RPBE against r²SCAN+rVV10": {"on_each_member's_sign": {"agree": 3, "disagree": 0}, "on_each_pair's_order": {"agree": 2, "disagree": 0, "too_close_to_tell": 1}, "mean_difference": -0.0233, "mean_absolute_difference_as_percent_of_the_mean_size": 7.3, "mean_absolute_difference_in_changes_between_members_as_percent_of_their_mean_size": 6.0}, "ωB97M-V on a cluster against r²SCAN+rVV10": {"on_each_member's_sign": {"agree": 2, "disagree": 0}, "on_each_pair's_order": {"agree": 1, "disagree": 0}, "mean_difference": 0.05, "mean_absolute_difference_as_percent_of_the_mean_size": 12.5, "mean_absolute_difference_in_changes_between_members_as_percent_of_their_mean_size": 5.0}}}]}